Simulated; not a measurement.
{"series": "A molecule breaks one of a surface atom's bonds (the proton's relay: none; the surface: Ge(100)-(2×1), with one SH and one H on each dimer, and every SH on the same side of the row; the site: 2; the bond: to *Ge (a back bond); the atom's end groups: (SH); the atom's bonds to the solid: 3)", "what_changes": "the etchant", "about": "These values are gathered from the members' own records, and the series may have further members that aren't given here. A pair of members is compared in the methods that have both. The methods disagree on it if two put it in opposite orders, each by more than any stated margin, and it's otherwise too close to tell if one is within that margin. Signs are counted likewise. A percentage is null where the mean size is within the margin. Agreement between methods doesn't show that they're right.", "quantities": [{"quantity": "the barrier from the lowest earlier minimum on the surface to the saddle, in eV", "methods_and_checks": [{"for": ["HBr", "HCl"], "about": "Plane-wave PAW DFT on slabs in the DFT code, with no zero-point terms. A learned potential proposed the structures, r²SCAN+rVV10 converged them, and any other method is a single point on those. Where 17 saddles from the same search were set against experiments, mostly for small molecules on silicon and metals, r²SCAN+rVV10's energy from the gas was off by 0.38 eV on average (70% of their mean size), and too low in 16. Against seven measured activation energies of eliminations from silanes, halodisilanes and germanes in the gas, r²SCAN+rVV10 with zero-point terms was off by 0.18 eV on average (8%), and missed our mark on the changes between like reactions (0.28 eV off, or about 100% of their mean size). On those molecules ωB97M-V (7%) and CCSD(T) (5%) met our marks. The highest step of one atom's removal didn't predict the measured activation energies of eight whole etches of Si and SiO₂, and missed our mark. Three of those, all by halogens or their atoms, had a stage for which no path to a stable product was found, and the other five were off by 0.8 eV on average (about 80%). RPBE has no dispersion term, so can put a state that dispersion binds, as it does a large adsorbed molecule, far too high. The methods' agreement is therefore also counted without it. A value “on a cluster” is a hybrid's on the slab, corrected to the named method on a cluster that is cut from it, and so isn't independent of that hybrid's."}, {"for": ["HF", "H₂O"], "about": "Plane-wave PAW DFT on slabs in the DFT code, with no zero-point terms. A learned potential proposed the structures, r²SCAN+rVV10 converged them, and any other method is a single point on those. Where 17 saddles from the same search were set against experiments, mostly for small molecules on silicon and metals, r²SCAN+rVV10's energy from the gas was off by 0.38 eV on average (70% of their mean size), and too low in 16. Against seven measured activation energies of eliminations from silanes, halodisilanes and germanes in the gas, r²SCAN+rVV10 with zero-point terms was off by 0.18 eV on average (8%), and missed our mark on the changes between like reactions (0.28 eV off, or about 100% of their mean size). On those molecules ωB97M-V (7%) and CCSD(T) (5%) met our marks. The highest step of one atom's removal didn't predict the measured activation energies of eight whole etches of Si and SiO₂, and missed our mark. Three of those, all by halogens or their atoms, had a stage for which no path to a stable product was found, and the other five were off by 0.8 eV on average (about 80%). RPBE has no dispersion term, so can put a state that dispersion binds, as it does a large adsorbed molecule, far too high. The methods' agreement is therefore also counted without it."}], "members": [{"member": "HBr", "r²SCAN+rVV10": 1.14, "HSE06-D3(BJ)": 1.21, "rev-vdW-DF2": 1.09, "RPBE": 1.47, "ωB97M-V on a cluster": 1.31}, {"member": "HCl", "note": "Its own record lists a doubt. ", "r²SCAN+rVV10": 1.27, "HSE06-D3(BJ)": 1.38, "rev-vdW-DF2": 1.19, "RPBE": 1.58, "ωB97M-V on a cluster": 1.47}, {"member": "HF", "note": "Its own record lists a doubt.", "r²SCAN+rVV10": 1.97, "HSE06-D3(BJ)": 2.1, "rev-vdW-DF2": 1.8, "RPBE": 1.91, "ωB97M-V": 2.14}, {"member": "H₂O", "r²SCAN+rVV10": 1.76, "HSE06-D3(BJ)": 1.91, "rev-vdW-DF2": 1.66, "RPBE": 1.77, "ωB97M-V": 1.94}], "agreement": {"margin": 0.03, "all methods but RPBE and ωB97M-V on a cluster": {"on_each_member's_sign": {"agree": 4, "disagree": 0}, "on_each_pair's_order": {"agree": 6, "disagree": 0}}, "all methods": {"on_each_member's_sign": {"agree": 4, "disagree": 0}, "on_each_pair's_order": {"agree": 6, "disagree": 0}}, "HSE06-D3(BJ) against r²SCAN+rVV10": {"on_each_member's_sign": {"agree": 4, "disagree": 0}, "on_each_pair's_order": {"agree": 6, "disagree": 0}, "mean_difference": 0.115, "mean_absolute_difference_as_percent_of_the_mean_size": 7.5, "mean_absolute_difference_in_changes_between_members_as_percent_of_their_mean_size": 8.7}, "rev-vdW-DF2 against r²SCAN+rVV10": {"on_each_member's_sign": {"agree": 4, "disagree": 0}, "on_each_pair's_order": {"agree": 6, "disagree": 0}, "mean_difference": -0.1, "mean_absolute_difference_as_percent_of_the_mean_size": 6.5, "mean_absolute_difference_in_changes_between_members_as_percent_of_their_mean_size": 12.8}, "ωB97M-V against r²SCAN+rVV10": {"on_each_member's_sign": {"agree": 2, "disagree": 0}, "on_each_pair's_order": {"agree": 1, "disagree": 0}, "mean_difference": 0.175, "mean_absolute_difference_as_percent_of_the_mean_size": 9.4, "mean_absolute_difference_in_changes_between_members_as_percent_of_their_mean_size": 4.8}, "RPBE against r²SCAN+rVV10": {"on_each_member's_sign": {"agree": 4, "disagree": 0}, "on_each_pair's_order": {"agree": 6, "disagree": 0}, "mean_difference": 0.148, "mean_absolute_difference_as_percent_of_the_mean_size": 11.6, "mean_absolute_difference_in_changes_between_members_as_percent_of_their_mean_size": 49.3}, "ωB97M-V on a cluster against r²SCAN+rVV10": {"on_each_member's_sign": {"agree": 2, "disagree": 0}, "on_each_pair's_order": {"agree": 1, "disagree": 0}, "mean_difference": 0.185, "mean_absolute_difference_as_percent_of_the_mean_size": 15.4, "mean_absolute_difference_in_changes_between_members_as_percent_of_their_mean_size": 23.1}}}, {"quantity": "the largest rise on the whole way from the reactants to the products, any desorption included, in eV", "methods_and_checks": [{"for": ["HBr", "HCl"], "about": "Plane-wave PAW DFT on slabs in the DFT code, with no zero-point terms. A learned potential proposed the structures, r²SCAN+rVV10 converged them, and any other method is a single point on those. Where 17 saddles from the same search were set against experiments, mostly for small molecules on silicon and metals, r²SCAN+rVV10's energy from the gas was off by 0.38 eV on average (70% of their mean size), and too low in 16. Against seven measured activation energies of eliminations from silanes, halodisilanes and germanes in the gas, r²SCAN+rVV10 with zero-point terms was off by 0.18 eV on average (8%), and missed our mark on the changes between like reactions (0.28 eV off, or about 100% of their mean size). On those molecules ωB97M-V (7%) and CCSD(T) (5%) met our marks. The highest step of one atom's removal didn't predict the measured activation energies of eight whole etches of Si and SiO₂, and missed our mark. Three of those, all by halogens or their atoms, had a stage for which no path to a stable product was found, and the other five were off by 0.8 eV on average (about 80%). RPBE has no dispersion term, so can put a state that dispersion binds, as it does a large adsorbed molecule, far too high. The methods' agreement is therefore also counted without it. A value “on a cluster” is a hybrid's on the slab, corrected to the named method on a cluster that is cut from it, and so isn't independent of that hybrid's."}, {"for": ["HF", "H₂O"], "about": "Plane-wave PAW DFT on slabs in the DFT code, with no zero-point terms. A learned potential proposed the structures, r²SCAN+rVV10 converged them, and any other method is a single point on those. Where 17 saddles from the same search were set against experiments, mostly for small molecules on silicon and metals, r²SCAN+rVV10's energy from the gas was off by 0.38 eV on average (70% of their mean size), and too low in 16. Against seven measured activation energies of eliminations from silanes, halodisilanes and germanes in the gas, r²SCAN+rVV10 with zero-point terms was off by 0.18 eV on average (8%), and missed our mark on the changes between like reactions (0.28 eV off, or about 100% of their mean size). On those molecules ωB97M-V (7%) and CCSD(T) (5%) met our marks. The highest step of one atom's removal didn't predict the measured activation energies of eight whole etches of Si and SiO₂, and missed our mark. Three of those, all by halogens or their atoms, had a stage for which no path to a stable product was found, and the other five were off by 0.8 eV on average (about 80%). RPBE has no dispersion term, so can put a state that dispersion binds, as it does a large adsorbed molecule, far too high. The methods' agreement is therefore also counted without it."}], "members": [{"member": "HBr", "r²SCAN+rVV10": 1.14, "HSE06-D3(BJ)": 1.21, "rev-vdW-DF2": 1.09, "RPBE": 1.47, "ωB97M-V on a cluster": 1.31}, {"member": "HCl", "note": "Its own record lists a doubt. ", "r²SCAN+rVV10": 1.27, "HSE06-D3(BJ)": 1.38, "rev-vdW-DF2": 1.19, "RPBE": 1.58, "ωB97M-V on a cluster": 1.47}, {"member": "HF", "note": "Its own record lists a doubt.", "r²SCAN+rVV10": 1.97, "HSE06-D3(BJ)": 2.1, "rev-vdW-DF2": 1.8, "RPBE": 1.91, "ωB97M-V": 2.14}, {"member": "H₂O", "r²SCAN+rVV10": 1.76, "HSE06-D3(BJ)": 1.91, "rev-vdW-DF2": 1.66, "RPBE": 1.77, "ωB97M-V": 1.94}], "agreement": {"margin": 0.03, "all methods but RPBE and ωB97M-V on a cluster": {"on_each_member's_sign": {"agree": 4, "disagree": 0}, "on_each_pair's_order": {"agree": 6, "disagree": 0}}, "all methods": {"on_each_member's_sign": {"agree": 4, "disagree": 0}, "on_each_pair's_order": {"agree": 6, "disagree": 0}}, "HSE06-D3(BJ) against r²SCAN+rVV10": {"on_each_member's_sign": {"agree": 4, "disagree": 0}, "on_each_pair's_order": {"agree": 6, "disagree": 0}, "mean_difference": 0.115, "mean_absolute_difference_as_percent_of_the_mean_size": 7.5, "mean_absolute_difference_in_changes_between_members_as_percent_of_their_mean_size": 8.7}, "rev-vdW-DF2 against r²SCAN+rVV10": {"on_each_member's_sign": {"agree": 4, "disagree": 0}, "on_each_pair's_order": {"agree": 6, "disagree": 0}, "mean_difference": -0.1, "mean_absolute_difference_as_percent_of_the_mean_size": 6.5, "mean_absolute_difference_in_changes_between_members_as_percent_of_their_mean_size": 12.8}, "ωB97M-V against r²SCAN+rVV10": {"on_each_member's_sign": {"agree": 2, "disagree": 0}, "on_each_pair's_order": {"agree": 1, "disagree": 0}, "mean_difference": 0.175, "mean_absolute_difference_as_percent_of_the_mean_size": 9.4, "mean_absolute_difference_in_changes_between_members_as_percent_of_their_mean_size": 4.8}, "RPBE against r²SCAN+rVV10": {"on_each_member's_sign": {"agree": 4, "disagree": 0}, "on_each_pair's_order": {"agree": 6, "disagree": 0}, "mean_difference": 0.148, "mean_absolute_difference_as_percent_of_the_mean_size": 11.6, "mean_absolute_difference_in_changes_between_members_as_percent_of_their_mean_size": 49.3}, "ωB97M-V on a cluster against r²SCAN+rVV10": {"on_each_member's_sign": {"agree": 2, "disagree": 0}, "on_each_pair's_order": {"agree": 1, "disagree": 0}, "mean_difference": 0.185, "mean_absolute_difference_as_percent_of_the_mean_size": 15.4, "mean_absolute_difference_in_changes_between_members_as_percent_of_their_mean_size": 23.1}}}, {"quantity": "the saddle's energy from the gas, in eV", "methods_and_checks": [{"for": ["HBr", "HCl"], "about": "Plane-wave PAW DFT on slabs in the DFT code, with no zero-point terms. A learned potential proposed the structures, r²SCAN+rVV10 converged them, and any other method is a single point on those. Where 17 saddles from the same search were set against experiments, mostly for small molecules on silicon and metals, r²SCAN+rVV10's energy from the gas was off by 0.38 eV on average (70% of their mean size), and too low in 16. Against seven measured activation energies of eliminations from silanes, halodisilanes and germanes in the gas, r²SCAN+rVV10 with zero-point terms was off by 0.18 eV on average (8%), and missed our mark on the changes between like reactions (0.28 eV off, or about 100% of their mean size). On those molecules ωB97M-V (7%) and CCSD(T) (5%) met our marks. The highest step of one atom's removal didn't predict the measured activation energies of eight whole etches of Si and SiO₂, and missed our mark. Three of those, all by halogens or their atoms, had a stage for which no path to a stable product was found, and the other five were off by 0.8 eV on average (about 80%). RPBE has no dispersion term, so can put a state that dispersion binds, as it does a large adsorbed molecule, far too high. The methods' agreement is therefore also counted without it. A value “on a cluster” is a hybrid's on the slab, corrected to the named method on a cluster that is cut from it, and so isn't independent of that hybrid's."}, {"for": ["HF", "H₂O"], "about": "Plane-wave PAW DFT on slabs in the DFT code, with no zero-point terms. A learned potential proposed the structures, r²SCAN+rVV10 converged them, and any other method is a single point on those. Where 17 saddles from the same search were set against experiments, mostly for small molecules on silicon and metals, r²SCAN+rVV10's energy from the gas was off by 0.38 eV on average (70% of their mean size), and too low in 16. Against seven measured activation energies of eliminations from silanes, halodisilanes and germanes in the gas, r²SCAN+rVV10 with zero-point terms was off by 0.18 eV on average (8%), and missed our mark on the changes between like reactions (0.28 eV off, or about 100% of their mean size). On those molecules ωB97M-V (7%) and CCSD(T) (5%) met our marks. The highest step of one atom's removal didn't predict the measured activation energies of eight whole etches of Si and SiO₂, and missed our mark. Three of those, all by halogens or their atoms, had a stage for which no path to a stable product was found, and the other five were off by 0.8 eV on average (about 80%). RPBE has no dispersion term, so can put a state that dispersion binds, as it does a large adsorbed molecule, far too high. The methods' agreement is therefore also counted without it."}], "members": [{"member": "HBr", "r²SCAN+rVV10": 0.78, "HSE06-D3(BJ)": 0.81, "rev-vdW-DF2": 0.74, "RPBE": 1.48, "ωB97M-V on a cluster": 1.03}, {"member": "HCl", "note": "Its own record lists a doubt. ", "r²SCAN+rVV10": 0.92, "HSE06-D3(BJ)": 1.0, "rev-vdW-DF2": 0.85, "RPBE": 1.56, "ωB97M-V on a cluster": 1.19}, {"member": "HF", "note": "Its own record lists a doubt.", "r²SCAN+rVV10": 1.45, "HSE06-D3(BJ)": 1.67, "rev-vdW-DF2": 1.35, "RPBE": 1.79, "ωB97M-V": 1.68}, {"member": "H₂O", "r²SCAN+rVV10": 1.29, "HSE06-D3(BJ)": 1.49, "rev-vdW-DF2": 1.26, "RPBE": 1.79, "ωB97M-V": 1.5}], "agreement": {"margin": 0.03, "all methods but RPBE and ωB97M-V on a cluster": {"on_each_member's_sign": {"agree": 4, "disagree": 0}, "on_each_pair's_order": {"agree": 6, "disagree": 0}}, "all methods": {"on_each_member's_sign": {"agree": 4, "disagree": 0}, "on_each_pair's_order": {"agree": 5, "disagree": 0, "too_close_to_tell": 1}}, "HSE06-D3(BJ) against r²SCAN+rVV10": {"on_each_member's_sign": {"agree": 4, "disagree": 0}, "on_each_pair's_order": {"agree": 6, "disagree": 0}, "mean_difference": 0.132, "mean_absolute_difference_as_percent_of_the_mean_size": 11.9, "mean_absolute_difference_in_changes_between_members_as_percent_of_their_mean_size": 29.0}, "rev-vdW-DF2 against r²SCAN+rVV10": {"on_each_member's_sign": {"agree": 4, "disagree": 0}, "on_each_pair's_order": {"agree": 6, "disagree": 0}, "mean_difference": -0.06, "mean_absolute_difference_as_percent_of_the_mean_size": 5.4, "mean_absolute_difference_in_changes_between_members_as_percent_of_their_mean_size": 10.1}, "ωB97M-V against r²SCAN+rVV10": {"on_each_member's_sign": {"agree": 2, "disagree": 0}, "on_each_pair's_order": {"agree": 1, "disagree": 0}, "mean_difference": 0.22, "mean_absolute_difference_as_percent_of_the_mean_size": 16.1, "mean_absolute_difference_in_changes_between_members_as_percent_of_their_mean_size": 12.5}, "RPBE against r²SCAN+rVV10": {"on_each_member's_sign": {"agree": 4, "disagree": 0}, "on_each_pair's_order": {"agree": 5, "disagree": 0, "too_close_to_tell": 1}, "mean_difference": 0.545, "mean_absolute_difference_as_percent_of_the_mean_size": 49.1, "mean_absolute_difference_in_changes_between_members_as_percent_of_their_mean_size": 51.3}, "ωB97M-V on a cluster against r²SCAN+rVV10": {"on_each_member's_sign": {"agree": 2, "disagree": 0}, "on_each_pair's_order": {"agree": 1, "disagree": 0}, "mean_difference": 0.26, "mean_absolute_difference_as_percent_of_the_mean_size": 30.6, "mean_absolute_difference_in_changes_between_members_as_percent_of_their_mean_size": 14.3}}}, {"quantity": "the adsorption energy, in eV", "methods_and_checks": [{"for": ["HBr", "HCl"], "about": "Plane-wave PAW DFT on slabs in the DFT code, with no zero-point terms. A learned potential proposed the structures, r²SCAN+rVV10 converged them, and any other method is a single point on those. Where 17 saddles from the same search were set against experiments, mostly for small molecules on silicon and metals, r²SCAN+rVV10's energy from the gas was off by 0.38 eV on average (70% of their mean size), and too low in 16. Against seven measured activation energies of eliminations from silanes, halodisilanes and germanes in the gas, r²SCAN+rVV10 with zero-point terms was off by 0.18 eV on average (8%), and missed our mark on the changes between like reactions (0.28 eV off, or about 100% of their mean size). On those molecules ωB97M-V (7%) and CCSD(T) (5%) met our marks. The highest step of one atom's removal didn't predict the measured activation energies of eight whole etches of Si and SiO₂, and missed our mark. Three of those, all by halogens or their atoms, had a stage for which no path to a stable product was found, and the other five were off by 0.8 eV on average (about 80%). RPBE has no dispersion term, so can put a state that dispersion binds, as it does a large adsorbed molecule, far too high. The methods' agreement is therefore also counted without it. A value “on a cluster” is a hybrid's on the slab, corrected to the named method on a cluster that is cut from it, and so isn't independent of that hybrid's."}, {"for": ["HF", "H₂O"], "about": "Plane-wave PAW DFT on slabs in the DFT code, with no zero-point terms. A learned potential proposed the structures, r²SCAN+rVV10 converged them, and any other method is a single point on those. Where 17 saddles from the same search were set against experiments, mostly for small molecules on silicon and metals, r²SCAN+rVV10's energy from the gas was off by 0.38 eV on average (70% of their mean size), and too low in 16. Against seven measured activation energies of eliminations from silanes, halodisilanes and germanes in the gas, r²SCAN+rVV10 with zero-point terms was off by 0.18 eV on average (8%), and missed our mark on the changes between like reactions (0.28 eV off, or about 100% of their mean size). On those molecules ωB97M-V (7%) and CCSD(T) (5%) met our marks. The highest step of one atom's removal didn't predict the measured activation energies of eight whole etches of Si and SiO₂, and missed our mark. Three of those, all by halogens or their atoms, had a stage for which no path to a stable product was found, and the other five were off by 0.8 eV on average (about 80%). RPBE has no dispersion term, so can put a state that dispersion binds, as it does a large adsorbed molecule, far too high. The methods' agreement is therefore also counted without it."}], "members": [{"member": "HBr", "r²SCAN+rVV10": -0.36, "HSE06-D3(BJ)": -0.41, "rev-vdW-DF2": -0.34, "RPBE": 0.01, "ωB97M-V on a cluster": -0.27}, {"member": "HCl", "note": "Its own record lists a doubt.", "r²SCAN+rVV10": -0.35, "HSE06-D3(BJ)": -0.38, "rev-vdW-DF2": -0.34, "RPBE": -0.02, "ωB97M-V on a cluster": -0.28}, {"member": "HF", "note": "Its own record lists a doubt.", "r²SCAN+rVV10": -0.53, "HSE06-D3(BJ)": -0.43, "rev-vdW-DF2": -0.45, "RPBE": -0.12, "ωB97M-V": -0.47}, {"member": "H₂O", "r²SCAN+rVV10": -0.47, "HSE06-D3(BJ)": -0.42, "rev-vdW-DF2": -0.4, "RPBE": 0.02, "ωB97M-V": -0.43}], "agreement": {"margin": 0.03, "all methods but RPBE and ωB97M-V on a cluster": {"on_each_member's_sign": {"agree": 4, "disagree": 0}, "on_each_pair's_order": {"agree": 2, "disagree": 0, "too_close_to_tell": 4}}, "all methods": {"on_each_member's_sign": {"agree": 1, "disagree": 0, "too_close_to_tell": 3}, "on_each_pair's_order": {"agree": 1, "disagree": 1, "too_close_to_tell": 4}}, "HSE06-D3(BJ) against r²SCAN+rVV10": {"on_each_member's_sign": {"agree": 4, "disagree": 0}, "on_each_pair's_order": {"agree": 2, "disagree": 0, "too_close_to_tell": 4}, "mean_difference": 0.0175, "mean_absolute_difference_as_percent_of_the_mean_size": 13.5, "mean_absolute_difference_in_changes_between_members_as_percent_of_their_mean_size": 81.5}, "rev-vdW-DF2 against r²SCAN+rVV10": {"on_each_member's_sign": {"agree": 4, "disagree": 0}, "on_each_pair's_order": {"agree": 5, "disagree": 0, "too_close_to_tell": 1}, "mean_difference": 0.045, "mean_absolute_difference_as_percent_of_the_mean_size": 10.5, "mean_absolute_difference_in_changes_between_members_as_percent_of_their_mean_size": 40.0}, "ωB97M-V against r²SCAN+rVV10": {"on_each_member's_sign": {"agree": 2, "disagree": 0}, "on_each_pair's_order": {"agree": 1, "disagree": 0}, "mean_difference": 0.05, "mean_absolute_difference_as_percent_of_the_mean_size": 10.0, "mean_absolute_difference_in_changes_between_members_as_percent_of_their_mean_size": 33.3}, "RPBE against r²SCAN+rVV10": {"on_each_member's_sign": {"agree": 1, "disagree": 0, "too_close_to_tell": 3}, "on_each_pair's_order": {"agree": 3, "disagree": 1, "too_close_to_tell": 2}, "mean_difference": 0.4, "mean_absolute_difference_as_percent_of_the_mean_size": 93.6, "mean_absolute_difference_in_changes_between_members_as_percent_of_their_mean_size": 80.0}, "ωB97M-V on a cluster against r²SCAN+rVV10": {"on_each_member's_sign": {"agree": 2, "disagree": 0}, "on_each_pair's_order": {"agree": 0, "disagree": 0, "too_close_to_tell": 1}, "mean_difference": 0.08, "mean_absolute_difference_as_percent_of_the_mean_size": 22.5, "mean_absolute_difference_in_changes_between_members_as_percent_of_their_mean_size": null}}}, {"quantity": "the reaction energy, in eV", "methods_and_checks": [{"for": ["HBr", "HCl"], "about": "Plane-wave PAW DFT on slabs in the DFT code, with no zero-point terms. A learned potential proposed the structures, r²SCAN+rVV10 converged them, and any other method is a single point on those. Where 17 saddles from the same search were set against experiments, mostly for small molecules on silicon and metals, r²SCAN+rVV10's energy from the gas was off by 0.38 eV on average (70% of their mean size), and too low in 16. Against seven measured activation energies of eliminations from silanes, halodisilanes and germanes in the gas, r²SCAN+rVV10 with zero-point terms was off by 0.18 eV on average (8%), and missed our mark on the changes between like reactions (0.28 eV off, or about 100% of their mean size). On those molecules ωB97M-V (7%) and CCSD(T) (5%) met our marks. The highest step of one atom's removal didn't predict the measured activation energies of eight whole etches of Si and SiO₂, and missed our mark. Three of those, all by halogens or their atoms, had a stage for which no path to a stable product was found, and the other five were off by 0.8 eV on average (about 80%). RPBE has no dispersion term, so can put a state that dispersion binds, as it does a large adsorbed molecule, far too high. The methods' agreement is therefore also counted without it. A value “on a cluster” is a hybrid's on the slab, corrected to the named method on a cluster that is cut from it, and so isn't independent of that hybrid's."}, {"for": ["HF", "H₂O"], "about": "Plane-wave PAW DFT on slabs in the DFT code, with no zero-point terms. A learned potential proposed the structures, r²SCAN+rVV10 converged them, and any other method is a single point on those. Where 17 saddles from the same search were set against experiments, mostly for small molecules on silicon and metals, r²SCAN+rVV10's energy from the gas was off by 0.38 eV on average (70% of their mean size), and too low in 16. Against seven measured activation energies of eliminations from silanes, halodisilanes and germanes in the gas, r²SCAN+rVV10 with zero-point terms was off by 0.18 eV on average (8%), and missed our mark on the changes between like reactions (0.28 eV off, or about 100% of their mean size). On those molecules ωB97M-V (7%) and CCSD(T) (5%) met our marks. The highest step of one atom's removal didn't predict the measured activation energies of eight whole etches of Si and SiO₂, and missed our mark. Three of those, all by halogens or their atoms, had a stage for which no path to a stable product was found, and the other five were off by 0.8 eV on average (about 80%). RPBE has no dispersion term, so can put a state that dispersion binds, as it does a large adsorbed molecule, far too high. The methods' agreement is therefore also counted without it."}], "members": [{"member": "HBr", "note": "It's to the lowest product found. The path's own is +0.27 eV in r²SCAN+rVV10. ", "r²SCAN+rVV10": 0.08, "HSE06-D3(BJ)": 0.08, "rev-vdW-DF2": 0.1, "RPBE": 0.74, "ωB97M-V on a cluster": 0.1}, {"member": "HCl", "note": "Its own record lists a doubt. It's to the lowest product found, which is at another bond or site than the path. The path's own is +0.41 eV in r²SCAN+rVV10. ", "r²SCAN+rVV10": 0.19, "HSE06-D3(BJ)": 0.24, "rev-vdW-DF2": 0.21, "RPBE": 0.81, "ωB97M-V on a cluster": 0.23}, {"member": "HF", "note": "Its own record lists a doubt. It's to the lowest product found, which is at another bond or site than the path. The path's own is +0.37 eV in r²SCAN+rVV10.", "r²SCAN+rVV10": 0.13, "HSE06-D3(BJ)": 0.38, "rev-vdW-DF2": 0.23, "RPBE": 0.66, "ωB97M-V": 0.2}, {"member": "H₂O", "note": "It's to the lowest product found, which is at another bond or site than the path. The path's own is +0.77 eV in r²SCAN+rVV10. ", "r²SCAN+rVV10": 0.49, "HSE06-D3(BJ)": 0.67, "rev-vdW-DF2": 0.56, "RPBE": 1.09, "ωB97M-V": 0.52}], "agreement": {"margin": 0.03, "all methods but RPBE and ωB97M-V on a cluster": {"on_each_member's_sign": {"agree": 4, "disagree": 0}, "on_each_pair's_order": {"agree": 5, "disagree": 1}}, "all methods": {"on_each_member's_sign": {"agree": 4, "disagree": 0}, "on_each_pair's_order": {"agree": 4, "disagree": 2}}, "HSE06-D3(BJ) against r²SCAN+rVV10": {"on_each_member's_sign": {"agree": 4, "disagree": 0}, "on_each_pair's_order": {"agree": 5, "disagree": 1}, "mean_difference": 0.12, "mean_absolute_difference_as_percent_of_the_mean_size": 53.9, "mean_absolute_difference_in_changes_between_members_as_percent_of_their_mean_size": 68.2}, "rev-vdW-DF2 against r²SCAN+rVV10": {"on_each_member's_sign": {"agree": 4, "disagree": 0}, "on_each_pair's_order": {"agree": 5, "disagree": 0, "too_close_to_tell": 1}, "mean_difference": 0.0525, "mean_absolute_difference_as_percent_of_the_mean_size": 23.6, "mean_absolute_difference_in_changes_between_members_as_percent_of_their_mean_size": 22.5}, "ωB97M-V against r²SCAN+rVV10": {"on_each_member's_sign": {"agree": 2, "disagree": 0}, "on_each_pair's_order": {"agree": 1, "disagree": 0}, "mean_difference": 0.05, "mean_absolute_difference_as_percent_of_the_mean_size": 16.1, "mean_absolute_difference_in_changes_between_members_as_percent_of_their_mean_size": 11.1}, "RPBE against r²SCAN+rVV10": {"on_each_member's_sign": {"agree": 4, "disagree": 0}, "on_each_pair's_order": {"agree": 5, "disagree": 1}, "mean_difference": 0.603, "mean_absolute_difference_as_percent_of_the_mean_size": 270.8, "mean_absolute_difference_in_changes_between_members_as_percent_of_their_mean_size": 31.8}, "ωB97M-V on a cluster against r²SCAN+rVV10": {"on_each_member's_sign": {"agree": 2, "disagree": 0}, "on_each_pair's_order": {"agree": 1, "disagree": 0}, "mean_difference": 0.03, "mean_absolute_difference_as_percent_of_the_mean_size": 22.2, "mean_absolute_difference_in_changes_between_members_as_percent_of_their_mean_size": 18.2}}}]}